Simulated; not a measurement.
{"formula": "KNaEuTaO5", "space_group": "P4/nmm", "property": "Bader charges", "method": {"name": "r²SCAN, with Bader's analysis of the density", "program": "our DFT code", "known_error": "In our tests on over 100 crystals, our DFT code's and VASP's mean charges of an element differed by 0.01 e in the median, and by about 0.3 e at most, in perchlorates, where our DFT code's match a calculation with all the electrons."}, "notes": ["A Bader charge is not an oxidation state: in a salt it's usually smaller, and in an alloy it also counts how the atoms share the space.", "Our own script averages the atoms' charges, and gives any maximum of the density on a bond between two like atoms of a non-metal or metalloid to those atoms.", "The values leave out spin–orbit coupling.", "The remaining notes are on the crystal's structure and ground state.", "r²SCAN puts Eu's filled 4f levels too high, which narrows the gap of a compound of divalent Eu or closes it, and its volume can be 5% too small. It also binds trivalent Eu too weakly, by about 0.6 eV for each Eu atom beyond its usual error, in our test against measurement.", "Beside the open 4f shell of trivalent Ce, Eu or Yb, the gap in r²SCAN usually opens at the 4f levels, and was 4 to 8 times too narrow in our tests on five oxides.", "r²SCAN can choose the wrong magnetic order, or give one to a crystal that really has none."], "caution": "The crystal's structure or ground state is in some doubt; see the notes after the results.", "values": {"mean_charges_e": {"K": 0.85, "Na": 0.87, "Eu": 2.1, "Ta": 2.83, "O": -1.33}, "mean_basin_volumes_Å3": {"K": 19.9, "Na": 8.0, "Eu": 14.9, "Ta": 10.5, "O": 15.9}}, "structure": {"origin_choice": 2, "cell": {"a": 5.683, "c": 8.214}, "sites": [["K", "2a", 0.75, 0.25, 0], ["Na", "2c", 0.25, 0.25, 0.242], ["Eu", "2b", 0.75, 0.25, 0.5], ["Ta", "2c", 0.25, 0.25, 0.7404], ["O", "2c", 0.25, 0.25, 0.9649], ["O", "8j", 0.0185, 0.0185, 0.6693]], "relaxed_in": "r²SCAN", "starting_structure": "a measured one from the Crystallography Open Database"}, "ground_state": {"method": "r²SCAN", "program": "our DFT code", "energy_above_hull_meV_per_atom": 0, "magnetic_order": "antiferromagnetic"}, "notes_on_the_results": {"notes": ["The remaining notes are on the crystal's structure and ground state.", "Its Eu has a moment of about 6 μB, which marks it as trivalent, or nearly so. The real trivalent ion has no moment in its ground state, since its orbital moment, which is left out here, cancels its spin. r²SCAN also puts its one empty majority-spin 4f level at or just above the Fermi level, which closes any real gap or makes it far too narrow."]}, "run_times": {"this_property": ["Our DFT code, r²SCAN single point with Bader charges (18 atoms, 150 k-points, spin-polarised): 1.8 min on 4 vCPUs (AMD EPYC)."]}}